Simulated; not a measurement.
{"material": "amorphous As₁₃Se₄₈Te₃₉", "nominal_atomic_percent": {"As": 13.0, "Se": 48.0, "Te": 39.0}, "how_its_cells_were_made": "A learned potential (a NEP) cooled 6 melts of about 100 atoms (starting temperature 1200 K) at 0.7 K/ps, under 0.3 GPa, and another, PET-MAD, annealed them. VASP, in r²SCAN+rVV10 without spin, then relaxed each glass's atoms and volume at 0 K. The melts were cooled under a load, which was chosen to bring six trial glasses near their measured densities. So fast a quench leaves more disorder than a real glass has, and the composition may really crystallise or unmix.", "cell": "Number 6 of 6. One cell's values scatter about the glass's.", "atoms_in_the_cell": {"As": 14, "Se": 49, "Te": 40}, "structure": {"method": "A learned potential's quench, last relaxed in r²SCAN+rVV10 by our DFT code.", "cubic_cell_side_angstrom": 14.931, "positions_angstrom": {"As": [[12.28, 5.67, 6.61], [8.58, 8.82, 6.52], [3.41, 0.8, 4.36], [9.25, 10.87, 12.95], [6.71, 5.74, 8.89], [0.8, 6.54, 3.97], [7.96, 11.38, 1.07], [10.35, 6.38, 0.59], [2.79, 9.49, 2.62], [4.51, 5.53, 2.16], [10.67, 8.98, 9.35], [7.27, 7.59, 3.08], [6.1, 2.5, 6.8], [13.81, 10.61, 9.4]], "Se": [[8.8, 8.5, 10.79], [7.19, 10.2, 14.04], [3.4, 0.22, 6.74], [7.76, 5.58, 1.94], [0.23, 12.25, 5.45], [14.91, 4.43, 4.9], [3.63, 8.15, 14.39], [6.34, 9.68, 7.05], [3.41, 4.14, 13.94], [3.66, 10.71, 4.49], [11.81, 3.52, 12.13], [13.67, 0.58, 11.03], [12.0, 2.01, 0.21], [11.2, 11.92, 2.87], [4.84, 11.03, 11.29], [12.32, 8.05, 6.04], [8.5, 10.65, 4.97], [12.25, 6.75, 14.0], [5.69, 3.42, 4.58], [3.35, 3.21, 4.59], [2.24, 7.02, 5.77], [12.18, 9.88, 11.02], [2.13, 6.68, 11.84], [13.96, 8.95, 7.59], [9.86, 11.16, 8.52], [2.09, 5.79, 1.99], [1.08, 0.49, 3.88], [10.0, 8.65, 1.57], [1.28, 3.1, 13.45], [7.7, 4.34, 10.69], [8.46, 12.71, 11.57], [1.07, 11.2, 2.12], [9.84, 12.37, 14.82], [4.9, 7.34, 3.66], [5.52, 6.66, 10.78], [9.19, 2.6, 2.86], [5.26, 6.58, 0.03], [0.61, 4.97, 10.83], [10.02, 6.63, 11.82], [8.7, 6.34, 13.77], [2.92, 1.65, 9.92], [5.05, 7.7, 7.25], [8.06, 6.83, 5.27], [12.77, 12.56, 8.41], [14.39, 12.26, 12.19], [4.89, 4.19, 8.2], [8.21, 3.64, 6.76], [0.05, 5.95, 8.77], [4.26, 10.07, 0.75]], "Te": [[1.09, 1.76, 1.63], [13.28, 2.92, 10.05], [0.26, 1.91, 7.59], [11.34, 14.47, 10.72], [0.2, 8.4, 11.82], [1.79, 1.01, 12.05], [5.38, 13.4, 12.55], [1.52, 4.55, 7.08], [3.22, 13.6, 14.17], [10.12, 0.42, 3.82], [9.24, 14.57, 7.67], [5.31, 2.74, 10.78], [1.53, 9.99, 5.8], [12.29, 9.61, 2.18], [4.27, 13.04, 1.88], [12.5, 14.56, 1.07], [6.82, 13.8, 1.32], [9.49, 2.11, 0.34], [10.51, 5.63, 8.55], [2.9, 11.87, 9.83], [6.35, 1.43, 13.12], [4.79, 2.46, 0.28], [0.14, 14.59, 0.11], [0.15, 13.4, 7.68], [12.53, 1.96, 6.85], [0.53, 9.74, 0.04], [7.51, 11.3, 9.62], [3.6, 7.67, 9.37], [1.63, 11.02, 12.25], [9.99, 1.75, 11.93], [5.16, 13.29, 6.57], [10.92, 5.64, 4.32], [13.02, 10.95, 14.59], [13.75, 6.78, 1.16], [10.82, 11.65, 5.38], [7.4, 14.5, 5.53], [9.17, 2.77, 9.02], [12.91, 4.52, 2.68], [7.23, 0.6, 9.41], [12.79, 0.99, 4.18]]}}, "density": {"method": "The volume that VASP's r²SCAN+rVV10 gave after the learned potential's quench.", "known_error": "It was about 4% under the measured density in 32 chalcogenide glasses and films.", "g_per_cm3": 5.0}, "thermal_conductivity": {"method": "Calculated by the harmonic theory of Allen and Feldman, in r²SCAN+rVV10 without spin, by our plane-wave PAW DFT code. That relaxed the cell's atoms again at its volume, to 0.003 eV/Å, and found its force constants by perturbation theory, at 300 eV and Γ. They were interpolated to 4×4×4 wavevectors, with the long-ranged forces of the Born charges. A mode's diffusivity sums its couplings to the others by the heat flux, and we gave that sum's delta function a Gaussian's standard deviation of 0.3 meV, which is four spacings of the lower half of the modes. The modes have Bose–Einstein statistics, and the structure is frozen at every temperature. Anharmonicity, the long free paths of sound waves, any electrons' heat and a film's interfaces are left out.", "known_error": "It usually reads low, and it failed its check on changes. For about 35 chalcogenide glasses and films at room temperature, it gave a median of about 0.75 of the measured value, and 0.6 to 1.15 for eight in ten. Most bulk selenides read about 0.7, as did Ge₂Sb₂Te₅, the best-measured film, while one laboratory's films and two Te-rich glasses mostly read high. It followed the changes among bulk Ge–Ga–Se glasses, but among like tellurides it did worse than assuming none. Other temperatures are unchecked, and many such glasses soften or crystallise below 600 K.", "cautions": ["Some of these results are doubtful; see the notes after them."], "at_300_k_w_per_m_k": 0.143, "along_x_y_and_z_at_300_k_w_per_m_k": [0.16, 0.12, 0.148], "by_temperature_w_per_m_k": {"100 K": 0.134, "150 K": 0.139, "200 K": 0.141, "250 K": 0.142, "300 K": 0.143, "400 K": 0.143, "500 K": 0.144, "600 K": 0.144}, "notes_on_the_results": {"cautions": ["In this cell, some interpolated modes away from Γ are imaginary, and are left out."]}}, "dielectric_response": {"method": "Perturbation theory in r²SCAN+rVV10 by our DFT code, on one shifted k-point, with the ions' part from the harmonic modes at Γ. One soft mode can dominate that part in a cell.", "known_error": "These weren't checked against measurements, and defect levels in a quenched cell's gap can inflate them. In 99 chalcogenide cells the electronic constant was a median 6% above that of a method in VASP, and the static one 9%. In this cell, the program warned that the k-points may be too few for this response.", "electronic_dielectric_constant": 13.3, "static_dielectric_constant": 27.2, "mean_born_charges_e": {"As": 1.88, "Se": -1.08, "Te": 0.67}}, "run_times": ["r²SCAN+rVV10 relaxation, perturbation theory with a field and Allen–Feldman sums in our DFT code (103 atoms): 4,458 s on 16 vCPUs (AMD EPYC)."]}